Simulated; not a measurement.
{"formula": "SrFe(SeO4)2", "space_group": "P-1", "property": "Bader charges", "method": {"name": "r²SCAN+U (U = 2.5 eV on Fe), with Bader's analysis of the density", "program": "our DFT code", "known_error": "In our tests on over 100 crystals, our DFT code's and VASP's mean charges of an element differed by 0.01 e in the median, and by about 0.3 e at most, in perchlorates, where our DFT code's match a calculation with all the electrons."}, "notes": ["A Bader charge is not an oxidation state: in a salt it's usually smaller, and in an alloy it also counts how the atoms share the space.", "Our own script averages the atoms' charges, and gives any maximum of the density on a bond between two like atoms of a non-metal or metalloid to those atoms.", "The remaining notes are on the crystal's structure and ground state.", "The crystal's structure is within 0.1 Å of space group R-3.", "In our tests on oxides, the gap in r²SCAN with a U missed measured ones by 0.5 eV on average, and was about as often too wide as too narrow.", "r²SCAN+U can choose the wrong magnetic order, or give one to a crystal that really has none.", "With a U, an order of the d orbitals can distort a crystal far more than it really does."], "caution": "The crystal's structure or ground state is in some doubt; see the notes after the results.", "structure": {"cell": {"a": 4.957, "b": 4.975, "c": 7.823, "alpha": 90.37, "beta": 108.38, "gamma": 119.61}, "sites": [["Sr", "1a", 0, 0, 0], ["Fe", "1g", 0, 0.5, 0.5], ["Se", "2i", 0.4935, 0.2455, 0.7399], ["O", "2i", 0.1308, 0.2218, 0.6763], ["O", "2i", 0.231, 0.457, 0.3227], ["O", "2i", 0.356, 0.6791, 0.0336], ["O", "2i", 0.4562, 0.9088, 0.6753]], "relaxed_in": "r²SCAN+U (U = 2.5 eV on Fe)", "starting_structure": "a calculated one from the Alexandria database"}, "values": {"mean_charges_e": {"Sr": 1.72, "Fe": 1.58, "Se": 2.93, "O": -1.14}, "mean_basin_volumes_Å3": {"Sr": 17.7, "Fe": 9.5, "Se": 8.1, "O": 14.1}}, "ground_state": {"method": "r²SCAN+U", "program": "our DFT code", "energy_above_hull_meV_per_atom": 94, "magnetic_order": "ferromagnetic", "kind_of_order_is_decided_in_this_method": false}, "notes_on_the_results": {"notes": ["The remaining notes are on the crystal's structure and ground state.", "The crystal's relaxation began in space group R-3 with 12 atoms in the primitive cell, and didn't keep that symmetry.", "The magnetic order is undecided, since the lowest states are too close to rank with confidence.", "The gap depends on the order: in r²SCAN+U and on the same k-points, another state, with opposed spins and no net moment, has a gap that is 0.07 eV wider."]}, "run_times": {"this_property": ["Our DFT code, r²SCAN+U single point with Bader charges (12 atoms, 256 k-points, spin-polarised): 27 s on 16 vCPUs (AMD EPYC)."]}}